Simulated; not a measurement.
{"formula": "Ag2Mo2O7", "space_group": "P-1", "property": "point defect", "of": {"defect": "Er on Ag's site", "site": ["Ag", "2i", 0.2266, 0.7286, 0.5428]}, "method": {"name": "DD-RSH-CAM supercell at one k-point, with the atoms held where r²SCAN left them after a search in PBEsol, and corrected for its size, with the 4f electrons of Er held in the core, as many as Er³⁺ has", "program": "VASP 6.6.1, with our DFT code for the band gap and the permittivities, and pydefect 0.10.1 for the correction", "known_error": "This sort of defect wasn't checked systematically, but donors' levels deeper than 0.1 eV were 0.4 eV from measured ones on average, and anion vacancies' 0.2 eV; any level at which the 4f shell of Er gains or loses an electron is missing, and so is any charge that needs one."}, "notes": ["Charges from +2 to 0 were calculated, in a supercell of 88 atoms whose images lie 10.0 Å apart. There, at one mean-value k-point, away from Γ, VASP relaxed twelve defect structures with PBEsol, and then, with r²SCAN, the best at each charge that the defect held. A relaxation stops, often at its first step in the second functional, once it is predicted to gain under 4 meV more in the first or 8 meV in the second, and that gain is counted. One that runs out of steps may have up to 50 meV left. The size correction (after Kumagai and Oba) uses a static permittivity of 10 to 24 by axis. Of two sites it is on the one that is lowest at a charge of +2, by 0.13 eV in PBEsol. Its other charges were started only there, and on another site its levels may differ.", "VASP then ran DD-RSH-CAM on three of the defect's structures and on the perfect cell, with the atoms held. Those are the states that were stable in r²SCAN or might become so, and the hybrid hasn't tested any other charge. The valence-band top is the perfect cell's highest level, moved by r²SCAN's step from its k-point to the true top, and the gap of 4.1 eV is DD-RSH-CAM's by our DFT code. DD-RSH-CAM's share of exact exchange falls from 100% at short range to 18% at long range, which is the inverse of the crystal's electronic permittivity, and is half way between at 0.3 Å. Where a band edge is made of d levels whose shell isn't full, DD-RSH-CAM's gap can be far too wide: by 1 to 3 eV in the monoxides from MnO to NiO (Liu et al., 2020, J. Phys.: Condens. Matter 32, 015502). In our tests it is 0.7 eV too wide in TiO₂, whose shell is empty, and in LiCoO₂, whose cobalt has no moment, it is 6.5 eV where HSE06 gives 4.2.", "The 4f electrons of Er are held in the core, so any band edge, level or trapping that they would bring is left out.", "Only the nearest neighbours are listed, so longer bonds may be left out.", "The remaining notes are on the crystal's structure and ground state.", "r²SCAN puts Cu's and Ag's filled d levels too high, so such a compound's gap is typically 0.8 to 1.5 eV too narrow, and can close."], "caution": "Some of these results are doubtful; see the notes after them.", "structure": {"cell": {"a": 6.07, "b": 7.523, "c": 7.672, "alpha": 111.51, "beta": 92.5, "gamma": 113.14}, "sites": [["Ag", "2i", 0.2061, 0.2135, 0.2255], ["Ag", "2i", 0.2266, 0.7286, 0.5428], ["Mo", "2i", 0.2408, 0.7295, 0.0433], ["Mo", "2i", 0.3293, 0.3247, 0.7472], ["O", "2i", 0.075, 0.3789, 0.8928], ["O", "2i", 0.1388, 0.7502, 0.8383], ["O", "2i", 0.1669, 0.0537, 0.6667], ["O", "2i", 0.2501, 0.3902, 0.5647], ["O", "2i", 0.3571, 0.6409, 0.2682], ["O", "2i", 0.374, 0.9904, 0.2174], ["O", "2i", 0.4955, 0.3347, 0.0329]], "relaxed_in": "r²SCAN", "starting_structure": "a measured one from the Crystallography Open Database"}, "values": {"host_band_gap_eV": 4.07, "stable_charges": [2, 1, 0], "further_charges_may_be_stable": true, "transition_levels": [{"charges": "+2/+1", "above_valence_band_eV": 2.63, "below_conduction_band_eV": 1.44}, {"charges": "+1/0", "above_valence_band_eV": null, "below_conduction_band_eV": null}]}, "ground_state": {"method": "r²SCAN", "program": "our DFT code", "energy_above_hull_meV_per_atom": 0, "magnetic_order": "none"}, "notes_on_the_results": {"notes": ["As the Fermi level rises through the gap, the defect's charge goes from +2 to +1, then 0. (+2/+1) lies 2.63 eV above the valence-band top and 1.44 eV below the conduction-band bottom. (+1/0) isn't settled: at a charge of 0, a further electron may well be held like the one before it, but this method can't show by how much. It isn't known whether the defect can turn negative.", "Counting from the valence-band top, the study from r²SCAN's energies, in HSE06's gap of 3.1 eV, has (+2/+1) at 2.15 eV; (+1/0) not settled. That puts (+2/+1) 0.94 eV below HSE06's conduction-band bottom. That study's energy at a charge of +1 isn't plain r²SCAN's, whose self-interaction tends to spread a carrier. The trapped electron's energy is taken from its orbital, as calculated in the same structure without that carrier.", "At a charge of +2, it has 7 O at 2.19 to 2.67 Å, where Ag had 6 O at 2.24 to 2.67 Å, and lies 0.3 Å off the site. At a charge of +1, with one unpaired electron and 76% of the atoms' spin on one Mo, it has 6 O at 2.15 to 2.36 Å, where Ag had 6 O at 2.24 to 2.67 Å.", "At a charge of +1, DD-RSH-CAM leaves a force of 2.1 eV/Å, net of any in the perfect cell, on an atom, so that state might gain up to some tenths of an eV by relaxing. With self-interaction taken out, the study in r²SCAN traps an electron 0.94 eV from the conduction-band bottom, at a charge of +1. Methods can differ by half an eV or more on such a carrier, even on one structure.", "Another form of this crystal is 2 meV per atom lower, so this one may be unstable to a distortion that this supercell can't hold."]}, "run_times": {"this_property": ["Our DFT code, r²SCAN DFPT permittivity and Born charges with their ground state (22 atoms, 64 k-points, further k-points of its own for the field's response): 39 s on 16 vCPUs (Intel Xeon).", "Our DFT code, RPA@r²SCAN dielectric matrix at one q-point with its ground state (22 atoms, 2 k-points, 1,220 empty bands, 150 eV screening cutoff): 41 s on 16 vCPUs (AMD EPYC).", "Our DFT code, DD-RSH-CAM single point (22 atoms, 36 k-points): 2.7 min on 16 vCPUs (Intel Xeon).", "Our DFT code, DD-RSH-CAM's screened stand-in single point with band energies (22 atoms, 36 k-points, bands at 2 k-points): 3.2 min on 16 vCPUs (AMD EPYC).", "Our DFT code, r²SCAN single point (22 atoms, 36 k-points): 15 s on 4 vCPUs (AMD EPYC).", "Our DFT code, HSE06 single point with band energies (22 atoms, 36 k-points, bands at 2 k-points): 2.8 min on 16 vCPUs (AMD EPYC).", "Our DFT code, r²SCAN single point with band energies (22 atoms, 64 k-points, bands at 4 k-points): 10 s on 16 vCPUs (AMD EPYC).", "Our DFT code, r²SCAN DFPT Γ-point phonons, permittivity and Born charges with their ground state (22 atoms, 64 k-points, further k-points of its own for the field's response): 92 s on 16 vCPUs (AMD EPYC).", "pydefect, finite-size charge corrections, 24 runs: 2 to 9 s each on 4 vCPUs, summing to 1.8 min.", "Its runs, timed or not, include those on the perfect crystal, and the semilocal search for the defect's structures."]}}